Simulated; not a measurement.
{"formula": "Ba2InSbO6", "space_group": "Fm-3m", "property": "point defect", "of": {"defect": "K on Ba's site"}, "method": {"name": "DD-RSH-CAM supercell at one k-point, with the atoms held where r²SCAN left them after a search in PBEsol (or, for a state with two separate holes, where PBEsol+U then moved them), and corrected for its size", "program": "VASP 6.6.1, with our DFT code for the band gap and the permittivities, and pydefect 0.10.1 for the correction", "known_error": "Four deep acceptors' levels were 0.4 to 1.2 eV deeper than measured. No level for a second hole on a separate O was checked against measurement."}, "notes": ["Charges from +1 to −1 were calculated, in a supercell of 60 atoms whose images lie 10.2 Å apart. There, at one mean-value k-point, away from Γ, VASP relaxed nine defect structures with PBEsol, and then, with r²SCAN, the best at each charge that the defect held. A relaxation stops, often at its first step in the second functional, once it is predicted to gain under 4 meV more in the first or 8 meV in the second, and that gain is counted. One that runs out of steps may have up to 50 meV left. The size correction (after Kumagai and Oba) uses a static permittivity of 18.2.", "VASP then ran DD-RSH-CAM on three of the defect's structures and on the perfect cell, with the atoms held. Those are the states that were stable in r²SCAN or might become so, and the hybrid hasn't tested any other charge. The valence-band top is the perfect cell's highest level, moved by r²SCAN's step from its k-point to the true top, and the gap of 3.9 eV is DD-RSH-CAM's by our DFT code. These values leave out spin–orbit coupling, which hardly changes the ground state's gap. DD-RSH-CAM's share of exact exchange falls from 100% at short range to 23% at long range, which is the inverse of the crystal's electronic permittivity, and is half way between at 0.3 Å.", "The remaining notes are on the crystal's structure and ground state.", "The gap of an oxide of Zn, Cd, In or tetravalent Sn in r²SCAN is often half the real one."], "caution": "Some of these results are doubtful; see the notes after them.", "values": {"host_band_gap_eV": 3.87, "stable_charges": [1, 0, -1], "further_charges_may_be_stable": true, "transition_levels": [{"charges": "+1/0", "above_valence_band_eV": 1.19, "below_conduction_band_eV": 2.68}, {"charges": "0/-1", "above_valence_band_eV": 1.33, "below_conduction_band_eV": 2.54}]}, "structure": {"cell": {"a": 8.291}, "sites": [["Ba", "8c", 0.25, 0.25, 0.25], ["In", "4a", 0, 0, 0], ["Sb", "4b", 0.5, 0.5, 0.5], ["O", "24e", 0.26, 0, 0]], "relaxed_in": "r²SCAN", "starting_structure": "a calculated one from the Materials Cloud three-dimensional crystals database, as copied in the data set Massive Atomic Diversity"}, "ground_state": {"method": "r²SCAN", "program": "our DFT code", "energy_above_hull_meV_per_atom": 0, "magnetic_order": "none"}, "notes_on_the_results": {"notes": ["At a charge of +1, DD-RSH-CAM was also run on a state with two holes on separate O atoms and parallel spins, which PBEsol and r²SCAN seldom keep. For its structure, VASP relaxed the state at a charge of 0 in PBEsol with a Hubbard U of 7 eV on O's 2p shell. It then started a second hole on each of two likely O atoms nearby, in turn, and kept the lowest result. The atoms' moves as that hole settled were added to the structure that the hybrid has at 0, and the atoms were held there. No energy here includes the U. With its holes 5.0 Å apart, and both 2.9 Å from the defect, it lies 0.46 eV below the search's own state at a charge of +1, and so is the one that counts. The search's state has no spin, and holds both holes in an O–O bond of 1.60 Å, a peroxide. The search may have missed a peroxide on another pair of O atoms that is lower than either state. That would put the second hole's level further above the valence-band top, and could leave the charge between the two levels unstable. The separate holes were calculated on no other pair of O atoms, nor with opposed spins, so a state with two holes may lie lower than any here. Nor was a third hole started on a further O, which might add a level.", "As the Fermi level rises through the gap, the defect's charge goes from +1 to 0, then −1. (+1/0) lies 1.19 eV above the valence-band top and 2.68 eV below the conduction-band bottom. (0/−1) lies 1.33 eV above the valence-band top and 2.54 eV below the conduction-band bottom.", "Counting from the valence-band top, the study from r²SCAN's energies, in HSE06's gap of 2.6 eV, has (0/−1) at 0.57 eV. That puts (0/−1) 2.04 eV below HSE06's conduction-band bottom. That study's energy at a charge of 0 isn't plain r²SCAN's, whose self-interaction tends to spread a carrier. The trapped hole's energy is taken from its orbital, as calculated in the same structure without that carrier. That study's figures are by VASP.", "At a charge of −1, it has 12 O at 2.97 to 3.00 Å, 4 In at 3.56 Å and 4 Sb at 3.59 Å, where Ba had 12 O at 2.93 Å, 4 In at 3.59 Å and 4 Sb at 3.59 Å. At a charge of 0, with one unpaired electron and 77% of the atoms' spin on one O, it has 12 O at 2.93 to 3.06 Å, 3 In at 3.51 to 3.56 Å and 3 Sb at 3.57 Å, where Ba had 12 O at 2.93 Å, 3 In at 3.59 Å and 3 Sb at 3.59 Å. At a charge of +1, with two unpaired electrons and 82% of the atoms' spin on two O, it has 12 O at 2.86 to 3.11 Å and 1 Sb at 3.48 Å, where Ba had 12 O at 2.93 Å and 1 Sb at 3.59 Å.", "At a charge of +1, DD-RSH-CAM leaves a force of 1.6 eV/Å, net of any in the perfect cell, on an atom, so that state might gain up to some tenths of an eV by relaxing. With self-interaction taken out, the study in r²SCAN traps a hole 0.57 eV from the valence-band top, at a charge of 0. Methods can differ by half an eV or more on such a carrier, even on one structure.", "Except in the state with two separate holes, each charge's spin was chosen at a k-point that splits degenerate levels, and in PBEsol unless another came close there, so a higher one may be the true one. Only the nearest neighbours are listed, so longer bonds may be left out.", "The charge 0 is stable by only 0.07 eV, which is within this method's error, so it may not be stable at all. In the study in r²SCAN, the defect traps its first hole 0.30 eV more deeply than the perfect crystal does, and in the hybrid it binds its second 0.14 eV less deeply than its first. So the last hole at a charge of +1 may be bound hardly more deeply, if at all, than one that traps itself in the perfect crystal: it may belong or pass to the host, and that charge may not be stable. In our tests on nine oxides of Zn, Cd or main-group metals, DD-RSH-CAM's gap was always wider than the measured one, by 0.7 eV on average. So this gap may be too wide, and levels may lie nearer one edge or both than is given."]}, "run_times": {"this_property": ["Our DFT code, r²SCAN DFPT permittivity and Born charges with their ground state (10 atoms, 5×5×5 k-mesh, further k-points of its own for the field's response): 22 s on 4 vCPUs (AMD EPYC 9R45).", "Our DFT code, RPA@r²SCAN dielectric matrix at one q-point with its ground state (10 atoms, 4 k-points, 1,279 empty bands, 150 eV screening cutoff): 12 s on 16 vCPUs (AMD EPYC).", "Our DFT code, DD-RSH-CAM single point (10 atoms, 4×4×4 k-mesh): 17 s on 16 vCPUs (AMD EPYC).", "Our DFT code, HSE06 single point (10 atoms, 4×4×4 k-mesh): 19 s on 16 vCPUs (AMD EPYC).", "Our DFT code, r²SCAN single point with band energies (10 atoms, 5×5×5 k-mesh, bands at 4 k-points): 6 s on 4 vCPUs (AMD EPYC).", "Our DFT code, r²SCAN DFPT Γ-point phonons, permittivity and Born charges with their ground state (10 atoms, 5×5×5 k-mesh, further k-points of its own for the field's response): 25 s on 16 vCPUs (AMD EPYC).", "pydefect, finite-size charge corrections, 18 runs: 2 to 4 s each on 4 vCPUs (AMD EPYC), summing to 41 s.", "Its runs, timed or not, include those on the perfect crystal, and the semilocal search for the defect's structures."]}}